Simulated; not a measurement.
{"material": "Ag(111) on ZrN(001) (rock salt structure)", "family": "metal films on conducting carbides and nitrides", "design": {"metal": "Ag(111)", "substrate": "ZrN(001)"}, "interface": "Ag(111) on ZrN(001) (rock salt structure)", "metal_structure": "fcc", "model": "A clean film on a clean face, at 0 K. It is strained to a common cell with at least six of its atoms to a layer, and never to a smaller one or a multiple of that, even where the two lattices match, so it usually meets the face at many different sites. The work of adhesion is the work to part them, or twice the metal's surface energy if that is less. The contact angle follows from it by the Young–Dupré equation.", "method": "r²SCAN+rVV10 with PAW at 450 eV, in the DFT code. The learned potential PET-MAD searched for the face's reconstruction and the film's placing, and DFT relaxed the lowest that it found, with the ceramic's lower half held and the film's outer layers rigid. There is no dipole correction. Each material's crystal and surface energy, and an insulator's band edges, were calculated once beforehand, and aren't among this design's timed runs.", "check_against_measurements": {"summary": "The work of adhesion was compared with published wetting, mostly read at second hand (Samsonov 1980, Xiao 1996, Nicholas 1998, Frage 2002, and others). Nearly all is of liquid drops, whose works were divided by 0.78, the median ratio of the liquids' measured tensions to the calculated surface energies. Only six pairs on these crystals were scored, too few for a verdict. Changes between Ag, Cu, Co and Ni on TiN were 0.89 J/m² off, against 1.68 for predicting none. The one change of substrate was 2.7 J/m² off, against a single doubtful angle for Co on ZrN, so the least change is supported only for a change of metal. On TiN and TiC, Ag, Cu, Co and Sn came out 0.5 to 1.2 J/m² too high. Pairs that reacted in the laboratory or were disputed were left out, though some are allowed here, such as Co on TiC. The angle was not scored, and the height is unchecked. Those six are all on the rock salt structure. Two that were found later, Cu on Mo₂C and Ag on Ti₂SnC, were missed by 0.1 and 0.2 J/m². The second was calculated to wet fully, so its value is just twice silver's surface energy. The other structures are unchecked, as are films of Sb, Bi and compounds.", "properties": {"work of adhesion": {"bar": "missed, with an error in a change of 1.30 J/m² where at most 0.45 was allowed, on 4 independent changes where 8 were needed", "least_change_taken_as_resolved": "1.5 J/m²"}}}, "work_of_adhesion_J_per_m2": 1.81, "work_to_part_J_per_m2": 1.81, "work_to_part_before_sides_relax_J_per_m2": 2.2, "work_to_part_by_PET_MAD_J_per_m2": 1.2, "contact_angle_degrees": 63, "metal_surface_energy_J_per_m2": 1.24, "ceramic_surface_energy_mean_of_both_faces_J_per_m2": 1.92, "first_layer_above_highest_ceramic_atom_angstrom": 2.79, "first_layer_to_nearest_ceramic_atom": {"Ag–Zr": {"least_angstrom": 2.97, "mean_angstrom": 3.1}, "Ag–N": {"least_angstrom": 2.7, "mean_angstrom": 3.2}}, "area_angstrom2": 104.8, "film_principal_strains": [0.0045, -0.0334], "angle_as_laid_between_film_shortest_in_plane_bond_and_face_shortest_repeat_degrees": 4.4, "k_mesh": [3, 3, 1], "structure_relaxed_by_PET_MAD": {"cell_angstrom": [[3.237, 9.71, 0.0], [-9.71, 3.237, 0.0], [0.0, 0.0, 28.028]], "elements": ["Zr", "Zr", "Zr", "Zr", "Zr", "Zr", "Zr", "Zr", "Zr", "Zr", "N", "N", "N", "N", "N", "N", "N", "N", "N", "N", "Zr", "Zr", "Zr", "Zr", "Zr", "Zr", "Zr", "Zr", "Zr", "Zr", "N", "N", "N", "N", "N", "N", "N", "N", "N", "N", "Zr", "Zr", "Zr", "Zr", "Zr", "Zr", "Zr", "Zr", "Zr", "Zr", "N", "N", "N", "N", "N", "N", "N", "N", "N", "N", "Zr", "Zr", "Zr", "Zr", "Zr", "Zr", "Zr", "Zr", "Zr", "Zr", "N", "N", "N", "N", "N", "N", "N", "N", "N", "N", "Ag", "Ag", "Ag", "Ag", "Ag", "Ag", "Ag", "Ag", "Ag", "Ag", "Ag", "Ag", "Ag", "Ag", "Ag", "Ag", "Ag", "Ag", "Ag", "Ag", "Ag", "Ag", "Ag", "Ag", "Ag", "Ag", "Ag", "Ag", "Ag", "Ag", "Ag", "Ag", "Ag", "Ag", "Ag", "Ag", "Ag", "Ag", "Ag", "Ag", "Ag", "Ag", "Ag", "Ag", "Ag", "Ag", "Ag", "Ag", "Ag", "Ag", "Ag", "Ag", "Ag", "Ag", "Ag", "Ag", "Ag", "Ag", "Ag", "Ag"], "positions_angstrom": [[-4.855, 4.854, 5.649], [-4.855, 8.091, 5.649], [-4.855, 11.328, 5.649], [-1.618, 4.854, 5.649], [-1.618, 8.091, 5.649], [-1.618, 11.328, 5.649], [-8.092, 4.854, 5.649], [1.618, 4.854, 5.649], [1.618, 8.091, 5.649], [-1.618, 1.618, 5.649], [-6.473, 6.472, 5.5], [-6.473, 9.709, 5.5], [-6.473, 12.946, 5.5], [-3.236, 6.472, 5.5], [-3.236, 9.709, 5.5], [-6.473, 3.236, 5.5], [0.0, 3.236, 5.5], [0.0, 6.472, 5.5], [0.0, 9.709, 5.5], [-3.236, 3.236, 5.5], [-6.473, 3.236, 7.828], [-6.473, 6.473, 7.828], [-6.473, 9.71, 7.828], [-3.236, 3.236, 7.828], [-3.236, 6.473, 7.828], [-3.236, 9.71, 7.828], [0.0, 0.0, 7.828], [0.0, 3.236, 7.828], [0.0, 6.473, 7.828], [-0.0, 9.71, 7.828], [-4.855, 4.855, 7.828], [-4.855, 8.091, 7.828], [-4.855, 11.328, 7.828], [-1.618, 4.855, 7.828], [-1.618, 8.091, 7.828], [-4.855, 1.618, 7.828], [-8.091, 4.855, 7.828], [1.618, 4.855, 7.828], [1.618, 8.091, 7.828], [-1.618, 1.618, 7.828], [-4.858, 4.854, 10.114], [-4.857, 8.091, 10.114], [-4.854, 11.329, 10.11], [-1.618, 4.857, 10.113], [-1.617, 8.094, 10.114], [-4.856, 1.619, 10.112], [-8.092, 4.857, 10.106], [1.617, 4.856, 10.104], [1.617, 8.091, 10.105], [-1.62, 1.619, 10.11], [-6.473, 6.473, 10.23], [-6.472, 9.709, 10.227], [0.002, 0.001, 10.226], [-3.234, 6.474, 10.228], [-3.234, 9.709, 10.229], [-6.472, 3.236, 10.23], [0.003, 3.238, 10.227], [0.004, 6.475, 10.23], [0.004, 9.711, 10.229], [-3.234, 3.239, 10.228], [-6.476, 3.205, 12.495], [-6.474, 6.456, 12.493], [-6.467, 9.708, 12.483], [-3.235, 3.264, 12.492], [-3.234, 6.476, 12.486], [-3.233, 9.686, 12.492], [0.002, 0.0, 12.48], [-0.004, 3.238, 12.483], [0.001, 6.487, 12.496], [0.007, 9.74, 12.493], [-4.857, 4.854, 12.342], [-4.856, 8.087, 12.342], [-4.857, 11.322, 12.344], [-1.611, 4.861, 12.34], [-1.611, 8.093, 12.34], [-4.851, 1.619, 12.339], [-8.094, 4.852, 12.352], [-8.089, 8.091, 12.351], [1.624, 8.095, 12.353], [-1.611, 1.624, 12.346], [-7.463, 16.552, 15.354], [-7.689, 13.754, 15.256], [-4.671, 20.661, 15.112], [-4.87, 17.844, 15.07], [-9.828, 18.061, 15.351], [-10.056, 15.25, 15.372], [-10.286, 12.442, 15.391], [-7.254, 19.351, 15.404], [-12.188, 19.587, 15.398], [-12.402, 16.79, 15.385], [-12.635, 13.981, 15.368], [-9.617, 20.874, 15.352], [-5.074, 15.031, 15.143], [-15.008, 15.469, 15.282], [-11.984, 22.385, 15.36], [-6.509, 17.87, 17.759], [-6.726, 15.055, 17.726], [-6.959, 12.248, 17.694], [-3.957, 19.16, 17.676], [-8.893, 19.396, 17.786], [-9.098, 16.588, 17.778], [-9.308, 13.782, 17.769], [-6.288, 20.685, 17.766], [-11.274, 20.912, 17.798], [-11.482, 18.104, 17.8], [-11.695, 15.297, 17.792], [-8.676, 22.2, 17.788], [-13.88, 19.6, 17.696], [-14.082, 16.803, 17.735], [-14.294, 14.003, 17.778], [-5.565, 19.203, 20.175], [-5.78, 16.398, 20.175], [-5.996, 13.593, 20.175], [-6.212, 10.788, 20.175], [-7.938, 20.713, 20.175], [-8.154, 17.908, 20.175], [-8.37, 15.103, 20.175], [-8.586, 12.298, 20.175], [-10.312, 22.224, 20.175], [-10.527, 19.418, 20.175], [-10.743, 16.614, 20.175], [-10.959, 13.808, 20.175], [-12.901, 20.929, 20.175], [-13.117, 18.124, 20.175], [-13.332, 15.319, 20.175], [-7.435, 16.47, 22.528], [-7.65, 13.665, 22.528], [-4.63, 20.569, 22.528], [-4.845, 17.764, 22.528], [-9.808, 17.98, 22.528], [-10.024, 15.175, 22.528], [-10.24, 12.37, 22.528], [-7.219, 19.275, 22.528], [-12.182, 19.49, 22.528], [-12.397, 16.685, 22.528], [-12.613, 13.88, 22.528], [-9.592, 20.785, 22.528], [-5.061, 14.959, 22.528], [-14.987, 15.391, 22.528], [-11.966, 22.295, 22.528]]}, "structure_relaxed_by_DFT": {"cell_angstrom": [[3.237, 9.71, 0.0], [-9.71, 3.237, 0.0], [0.0, 0.0, 28.028]], "elements": ["Zr", "Zr", "Zr", "Zr", "Zr", "Zr", "Zr", "Zr", "Zr", "Zr", "N", "N", "N", "N", "N", "N", "N", "N", "N", "N", "Zr", "Zr", "Zr", "Zr", "Zr", "Zr", "Zr", "Zr", "Zr", "Zr", "N", "N", "N", "N", "N", "N", "N", "N", "N", "N", "Zr", "Zr", "Zr", "Zr", "Zr", "Zr", "Zr", "Zr", "Zr", "Zr", "N", "N", "N", "N", "N", "N", "N", "N", "N", "N", "Zr", "Zr", "Zr", "Zr", "Zr", "Zr", "Zr", "Zr", "Zr", "Zr", "N", "N", "N", "N", "N", "N", "N", "N", "N", "N", "Ag", "Ag", "Ag", "Ag", "Ag", "Ag", "Ag", "Ag", "Ag", "Ag", "Ag", "Ag", "Ag", "Ag", "Ag", "Ag", "Ag", "Ag", "Ag", "Ag", "Ag", "Ag", "Ag", "Ag", "Ag", "Ag", "Ag", "Ag", "Ag", "Ag", "Ag", "Ag", "Ag", "Ag", "Ag", "Ag", "Ag", "Ag", "Ag", "Ag", "Ag", "Ag", "Ag", "Ag", "Ag", "Ag", "Ag", "Ag", "Ag", "Ag", "Ag", "Ag", "Ag", "Ag", "Ag", "Ag", "Ag", "Ag", "Ag", "Ag"], "positions_angstrom": [[-4.855, 4.854, 5.649], [-4.855, 8.091, 5.649], [-4.855, 11.328, 5.649], [-1.618, 4.854, 5.649], [-1.618, 8.091, 5.649], [-1.618, 11.328, 5.649], [-8.092, 4.854, 5.649], [1.618, 4.854, 5.649], [1.618, 8.091, 5.649], [-1.618, 1.618, 5.649], [-6.473, 6.472, 5.5], [-6.473, 9.709, 5.5], [-6.473, 12.946, 5.5], [-3.236, 6.472, 5.5], [-3.236, 9.709, 5.5], [-6.473, 3.236, 5.5], [0.0, 3.236, 5.5], [0.0, 6.472, 5.5], [0.0, 9.709, 5.5], [-3.236, 3.236, 5.5], [-6.473, 3.236, 7.828], [-6.473, 6.473, 7.828], [-6.473, 9.71, 7.828], [-3.236, 3.236, 7.828], [-3.236, 6.473, 7.828], [-3.236, 9.71, 7.828], [0.0, 0.0, 7.828], [0.0, 3.236, 7.828], [0.0, 6.473, 7.828], [0.0, 9.71, 7.828], [-4.855, 4.855, 7.828], [-4.855, 8.091, 7.828], [-4.855, 11.328, 7.828], [-1.618, 4.855, 7.828], [-1.618, 8.091, 7.828], [-4.855, 1.618, 7.828], [-8.091, 4.855, 7.828], [1.618, 4.855, 7.828], [1.618, 8.091, 7.828], [-1.618, 1.618, 7.828], [-4.856, 4.852, 10.112], [-4.855, 8.089, 10.109], [-4.854, 11.326, 10.108], [-1.619, 4.857, 10.108], [-1.618, 8.093, 10.112], [-4.855, 1.618, 10.114], [-8.092, 4.853, 10.109], [1.618, 4.854, 10.108], [1.618, 8.093, 10.109], [-1.619, 1.62, 10.108], [-6.474, 6.471, 10.208], [-6.474, 9.709, 10.207], [-0.001, -0.0, 10.208], [-3.237, 6.473, 10.21], [-3.237, 9.708, 10.21], [-6.474, 3.234, 10.21], [-0.0, 3.237, 10.208], [-0.0, 6.474, 10.209], [-0.0, 9.711, 10.21], [-3.237, 3.238, 10.21], [-6.479, 3.214, 12.468], [-6.477, 6.459, 12.462], [-6.472, 9.706, 12.456], [-3.234, 3.256, 12.467], [-3.238, 6.476, 12.465], [-3.241, 9.693, 12.468], [-0.0, -0.0, 12.457], [-0.003, 3.238, 12.457], [-0.0, 6.482, 12.463], [0.004, 9.729, 12.468], [-4.856, 4.85, 12.331], [-4.856, 8.088, 12.329], [-4.857, 11.33, 12.333], [-1.62, 4.857, 12.33], [-1.619, 8.095, 12.331], [-4.855, 1.618, 12.332], [-8.093, 4.859, 12.337], [-8.092, 8.091, 12.336], [1.618, 8.087, 12.337], [-1.619, 1.615, 12.335], [-7.465, 16.571, 15.298], [-7.696, 13.77, 15.209], [-4.674, 20.674, 15.087], [-4.88, 17.853, 15.038], [-9.842, 18.082, 15.288], [-10.063, 15.282, 15.317], [-10.274, 12.472, 15.345], [-7.243, 19.373, 15.343], [-12.216, 19.589, 15.344], [-12.43, 16.782, 15.339], [-12.644, 13.975, 15.308], [-9.622, 20.88, 15.284], [-5.088, 15.037, 15.123], [-15.016, 15.475, 15.24], [-11.999, 22.388, 15.31], [-6.508, 17.883, 17.674], [-6.73, 15.072, 17.648], [-6.961, 12.264, 17.624], [-3.952, 19.171, 17.614], [-8.892, 19.4, 17.687], [-9.101, 16.597, 17.686], [-9.312, 13.793, 17.689], [-6.29, 20.694, 17.686], [-11.272, 20.91, 17.713], [-11.482, 18.103, 17.715], [-11.699, 15.295, 17.708], [-8.68, 22.202, 17.697], [-13.877, 19.61, 17.636], [-14.085, 16.81, 17.671], [-14.297, 14.006, 17.698], [-5.558, 19.194, 20.052], [-5.774, 16.389, 20.052], [-5.989, 13.584, 20.052], [-6.205, 10.779, 20.052], [-7.931, 20.705, 20.052], [-8.147, 17.9, 20.052], [-8.363, 15.095, 20.052], [-8.579, 12.29, 20.052], [-10.305, 22.215, 20.052], [-10.52, 19.41, 20.052], [-10.736, 16.605, 20.052], [-10.952, 13.8, 20.052], [-12.894, 20.92, 20.052], [-13.11, 18.115, 20.052], [-13.326, 15.31, 20.052], [-7.428, 16.461, 22.405], [-7.644, 13.656, 22.405], [-4.623, 20.561, 22.405], [-4.838, 17.756, 22.405], [-9.801, 17.972, 22.405], [-10.017, 15.166, 22.405], [-10.233, 12.362, 22.405], [-7.212, 19.266, 22.405], [-12.175, 19.482, 22.405], [-12.39, 16.677, 22.405], [-12.606, 13.872, 22.405], [-9.585, 20.776, 22.405], [-5.054, 14.951, 22.405], [-14.98, 15.382, 22.405], [-11.959, 22.287, 22.405]]}, "run_times": ["search of a film's placings with PET-MAD (140 atoms): 76 s on 16 vCPUs (AMD EPYC).", "r²SCAN+rVV10 relaxation of a slab, 5 runs (60 to 140 atoms): 41 to 393 s each on 16 vCPUs (AMD EPYC)."]}